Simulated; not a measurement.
{"series": "Knocking atoms off bare monoclinic HfO₂(-111), then modified (added HCl: 1 in the cell, or 0.8 per nm²), along the normal", "what_changes": "the kicked atoms", "about": "These values are gathered from the members' own records, and the series may have further members that aren't given here. A pair of members is compared in the methods that have both. The methods disagree on it if two put it in opposite orders, each by more than any stated margin, and it's otherwise too close to tell if one is within that margin. Signs are counted likewise. A percentage is null where the mean size is within the margin. Agreement between methods doesn't show that they're right.", "quantities": [{"quantity": "the least kick that takes it off, in eV", "methods_and_checks": ["Molecular dynamics in r²SCAN in VASP, on few k-points, with each threshold found to within 3%. Where surfaces are compared, each has one site, chosen for its few bonds to the host, and beside a foreign atom if any is. It needn't be the easiest site. A group's atoms all get the same velocity, and the threshold for a recoil of just one of them could be quite different. A sample was searched again in other functionals. Three thresholds in r²SCAN were checked against electron-beam damage. A threshold's largest part is the energy to free an atom, which was checked by 24 elements' cohesive energies, without zero-point or spin–orbit terms. In r²SCAN those are a mean of 0.36 eV (6%) off, and the differences between elements 0.51 eV (25%), of which 94% have the right sign. The three thresholds meet the marks that were set beforehand, and those differences miss theirs, of 20%. Neither check has a surface of this sort, so it's unchecked."], "members": [{"member": "Cl from atom 108, with 3 bonds to Hf", "note": "Its own record lists doubts.", "r²SCAN": 6.06}, {"member": "Hf from atom 98, with 7 bonds to Cl and O", "note": "HfClO leaves.", "r²SCAN": 17.2}, {"member": "HfCl from atom 98, with 8 bonds to Hf and O", "note": "HfClO₂ leaves. After a weaker kick it comes back while moving fast sideways, and might then bounce off.", "r²SCAN": 22.5}]}, {"quantity": "the frozen removal energy, in eV", "methods_and_checks": ["In VASP, on few k-points. The energy to take the kicked atoms far away with every atom frozen, theirs and the slab's, as single points on the r²SCAN structure. The slab and the free atoms are each neutral, and each the lowest that a few starting spins led to. The other methods start from r²SCAN's electronic states, and only rVV10 has long-range dispersion. Nothing relaxes, so it's more than a desorption energy. It can't be measured."], "members": [{"member": "Cl from atom 108, with 3 bonds to Hf", "note": "Its own record lists doubts.", "r²SCAN": 5.5, "r²SCAN+rVV10": 5.63, "PBEsol": 5.59, "RPBE": 5.02, "HSE06": 5.41}, {"member": "Hf from atom 98, with 7 bonds to Cl and O", "r²SCAN": 24.77, "r²SCAN+rVV10": 25.09, "PBEsol": 24.72, "RPBE": 22.39, "HSE06": 24.83}, {"member": "HfCl from atom 98, with 8 bonds to Hf and O", "r²SCAN": 24.07, "r²SCAN+rVV10": 24.53, "PBEsol": 23.9, "RPBE": 21.25, "HSE06": 24.12}], "agreement": {"margin": 0.1, "all methods": {"on_each_member's_sign": {"agree": 3, "disagree": 0}, "on_each_pair's_order": {"agree": 3, "disagree": 0}}, "r²SCAN+rVV10 against r²SCAN": {"on_each_member's_sign": {"agree": 3, "disagree": 0}, "on_each_pair's_order": {"agree": 3, "disagree": 0}, "mean_difference": 0.303, "mean_absolute_difference_as_percent_of_the_mean_size": 1.7, "mean_absolute_difference_in_changes_between_members_as_percent_of_their_mean_size": 1.7}, "PBEsol against r²SCAN": {"on_each_member's_sign": {"agree": 3, "disagree": 0}, "on_each_pair's_order": {"agree": 3, "disagree": 0}, "mean_difference": -0.0433, "mean_absolute_difference_as_percent_of_the_mean_size": 0.6, "mean_absolute_difference_in_changes_between_members_as_percent_of_their_mean_size": 1.3}, "RPBE against r²SCAN": {"on_each_member's_sign": {"agree": 3, "disagree": 0}, "on_each_pair's_order": {"agree": 3, "disagree": 0}, "mean_difference": -1.89, "mean_absolute_difference_as_percent_of_the_mean_size": 10.5, "mean_absolute_difference_in_changes_between_members_as_percent_of_their_mean_size": 12.1}, "HSE06 against r²SCAN": {"on_each_member's_sign": {"agree": 3, "disagree": 0}, "on_each_pair's_order": {"agree": 3, "disagree": 0}, "mean_difference": 0.00667, "mean_absolute_difference_as_percent_of_the_mean_size": 0.4, "mean_absolute_difference_in_changes_between_members_as_percent_of_their_mean_size": 0.8}}}]}